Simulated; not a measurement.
{"formula": "V6PtSb", "space_group": "Pm-3", "property": "altermagnetism and spin splitting", "method": {"name": "r²SCAN", "program": "dft", "known_error": "Its classing of a given order agreed with a second analysis for all 137 antiferromagnets in our tests, so it is as sure as the calculated order and structure."}, "notes": ["The values leave out spin–orbit coupling.", "The remaining notes are on the crystal's structure and ground state.", "r²SCAN can give a metal moments that are too large, or that the real one lacks, and can choose the wrong order."], "caution": "The crystal's structure or ground state is in some doubt; see the notes after the results.", "values": {"is_altermagnet": false, "largest_spin_moment_within_a_sphere_μB": 0.86}, "structure": {"cell": {"a": 4.865}, "sites": [["V", "6f", 0.2436, 0, 0.5], ["Pt", "1a", 0, 0, 0], ["Sb", "1b", 0.5, 0.5, 0.5]], "relaxed_in": "r²SCAN", "starting_structure": "a calculated one from the Open Quantum Materials Database"}, "ground_state": {"method": "r²SCAN", "program": "dft", "energy_above_hull_meV_per_atom": 63, "magnetic_order": "antiferromagnetic"}, "notes_on_the_results": {"notes": ["In the calculated order, spins are opposed in all of the V–V pairs at 2.37 Å and in all at 2.49 Å. The real crystal's pattern can be another.", "It isn't an altermagnet, since a translation takes one spin's atoms to the other's, which makes the two spins' bands the same at every k-point. None of the orders that were searched is one.", "The remaining notes are on the crystal's structure and ground state.", "In its magnetic order, a distortion strains the crystal by up to 0.4% and shifts atoms by up to 0.01 Å, which is averaged out in the structure that is given."]}}